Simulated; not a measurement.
{"formula": "MnTa4S8", "space_group": "P6_3/mmc", "property": "Raman spectrum", "method": {"name": "harmonic modes at Γ, from force constants by displacements in r²SCAN", "program": "The DFT code, with our own scripts for the modes and their symmetries", "known_error": "In our tests on 8 metals, half of 23 measured Raman lines were met within 2.1%, but three were 13 to 15% off."}, "notes": ["Only a few kinds of bond are examined in naming a mode's motion, so it may also stretch others.", "The lines' areas aren't calculated.", "The magnetic order has less symmetry than the atoms, and the modes are averaged over its domains, so any splitting that it causes is left out.", "Scattering by magnons is left out.", "The k-points can move a metal's low modes far: in our tests a denser mesh raised one by half in one metal, and made a large imaginary one real in another.", "The values leave out spin–orbit coupling.", "The remaining notes are on the crystal's structure and ground state.", "Without a U, r²SCAN can turn an insulating sulfide or selenide with moments into a metal, as r²SCAN did GaV₄S₈ in our tests, though most such metals had no gap in HSE06 either.", "r²SCAN can give a metal moments that are too large, or that the real one lacks, and can choose the wrong order."], "caution": "Some of these results are doubtful; see the notes after them.", "structure": {"cell": {"a": 6.678, "c": 12.568}, "sites": [["Mn", "2a", 0, 0, 0], ["Ta", "2b", 0, 0, 0.25], ["Ta", "6h", 0.4933, 0.9866, 0.25], ["S", "4f", "1/3", "2/3", 0.1228], ["S", "12k", 0.1685, 0.337, 0.6272]], "relaxed_in": "r²SCAN", "starting_structure": "a calculated one from the Materials Project"}, "values": {"lines_allowed_by_symmetry": 16, "strongest_line_cm-1": null, "strongest_line_percent_of_area": null, "strongest_line_efficiency_1e-9_per_cm_per_sr": null, "total_efficiency_1e-9_per_cm_per_sr": null, "lines": [{"frequency_cm-1": 37, "symmetry": "E2g", "kinetic_energy_and_motion": "Ta 76%, S 24%"}, {"frequency_cm-1": 108, "symmetry": "E2g", "kinetic_energy_and_motion": "Ta 86%"}, {"frequency_cm-1": 122, "symmetry": "E1g", "kinetic_energy_and_motion": "Ta 86%"}, {"frequency_cm-1": 124, "symmetry": "E2g", "kinetic_energy_and_motion": "Ta 91%"}, {"frequency_cm-1": 138, "symmetry": "A1g", "kinetic_energy_and_motion": "Ta 92%"}, {"frequency_cm-1": 263, "symmetry": "E1g", "kinetic_energy_and_motion": "S 100%; stretches Ta–S"}, {"frequency_cm-1": 286, "symmetry": "E2g", "kinetic_energy_and_motion": "S 84%, Ta 16%; stretches Ta–S"}, {"frequency_cm-1": 289, "symmetry": "E1g", "kinetic_energy_and_motion": "S 96%; stretches Ta–S"}, {"frequency_cm-1": 302, "symmetry": "E1g", "kinetic_energy_and_motion": "S 100%"}, {"frequency_cm-1": 319, "symmetry": "E2g", "kinetic_energy_and_motion": "S 77%, Ta 23%; stretches Ta–S"}, {"frequency_cm-1": 340, "symmetry": "E1g", "kinetic_energy_and_motion": "S 90%; stretches Ta–S"}, {"frequency_cm-1": 341, "symmetry": "E2g", "kinetic_energy_and_motion": "S 96%; stretches Ta–S"}, {"frequency_cm-1": 351, "symmetry": "A1g", "kinetic_energy_and_motion": "S 100%; stretches Ta–S"}, {"frequency_cm-1": 363, "symmetry": "E2g", "kinetic_energy_and_motion": "S 97%; stretches Ta–S"}, {"frequency_cm-1": 374, "symmetry": "A1g", "kinetic_energy_and_motion": "S 94%; stretches Ta–S"}, {"frequency_cm-1": 393, "symmetry": "A1g", "kinetic_energy_and_motion": "S 98%; stretches Ta–S"}], "optical_modes_by_where_symmetry_allows_them": {"Raman": "4A1g + 5E1g + 7E2g", "infrared": "5A2u + 7E1u", "neither Raman nor infrared": "A1u + 2A2g + 5B1g + 2B1u + B2g + 5B2u + 6E2u"}}, "ground_state": {"method": "r²SCAN", "program": "dft", "energy_above_hull_meV_per_atom": 0, "magnetic_order": "ferromagnetic"}, "notes_on_the_results": {"notes": ["In r²SCAN the crystal has no gap, so any laser would be in resonance.", "A separate calculation of its harmonic spectrum, by frozen waves, found no imaginary mode at its own wavevectors."]}, "run_times": {"this_property": ["r²SCAN finite-difference Γ-point phonons with their ground state (26 atoms, 180 k-points, spin-polarised): 46 min on 16 vCPUs (AMD EPYC)."]}}